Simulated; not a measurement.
{"formula": "ZnSnTeO6", "space_group": "P321", "property": "spin–orbit splittings at the band edges", "method": {"name": "r²SCAN with spin–orbit coupling", "program": "dft", "known_error": "In our tests on 11 semiconductors with no atom heavier than tellurium, r²SCAN's split-off energies were typically 5% under the measured ones (in Carrier and Wei, arXiv:cond-mat/0403409), while its gaps are usually too narrow, and its spin splittings have had only one test against measurement (Sakano et al., arXiv:1205.3005)."}, "notes": ["The bands, and so the gap, were made self-consistent with spin–orbit coupling, with no atom moved.", "The remaining notes are on the crystal's structure and ground state.", "The gap of an oxide of Zn, Cd, In or tetravalent Sn in r²SCAN is often half the real one."], "values": {"r²SCAN_gap_without_the_coupling_eV": 2.29, "r²SCAN_gap_with_the_coupling_eV": 2.29, "valence_top_at": "Γ", "conduction_bottom_at": "Γ", "valence_spin_splitting_meV": 0, "valence_spin_splitting_coefficient_α_eV_Å": "under 0.05", "conduction_spin_splitting_meV": 0, "conduction_spin_splitting_coefficient_α_eV_Å": "under 0.05"}, "structure": {"cell": {"a": 8.767, "c": 4.685}, "sites": [["Zn", "3e", 0.3701, 0, 0], ["Sn", "3f", 0.6986, 0, 0.5], ["Te", "1a", 0, 0, 0], ["Te", "2d", "1/3", "2/3", 0.4872], ["O", "6g", 0.0935, 0.2097, 0.2259], ["O", "6g", 0.1225, 0.5852, 0.2623], ["O", "6g", 0.2217, 0.4543, 0.7167]], "relaxed_in": "r²SCAN", "starting_structure": "a guess, made by putting other elements into another crystal's structure, and relaxing or resizing it with learned potentials"}, "ground_state": {"method": "r²SCAN", "program": "dft", "energy_above_hull_meV_per_atom": 0, "magnetic_order": "none"}, "notes_on_the_results": {"notes": ["Without the coupling, neither edge is a threefold level that lies clear of the other bands, so no split-off energy is given.", "Spins at the valence edge: the band's two branches lie within 1 meV of each other. Near Γ they have no splitting that is linear in k, or one with a coefficient under 0.05 eV Å. The fit gives about 0.009, which is too small to be resolved here.", "Spins at the conduction edge: the band's two branches lie within 1 meV of each other. Near Γ they have no splitting that is linear in k, or one with a coefficient under 0.05 eV Å. The fit gives about 0.008, which is too small to be resolved here."]}, "run_times": {"this_property": ["r²SCAN+SOC single point with band energies (27 atoms, 36 k-points, with a search for the band edges over many further k-points): 74 s on 16 vCPUs (AMD EPYC)."]}}